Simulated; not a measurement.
{"formula": "InPo", "space_group": "P6_3/mmc", "property": "relaxed structure and formation energy", "method": {"name": "r²SCAN+rVV10", "program": "our DFT code", "known_error": "On layered crystals in our tests, it missed measured formation enthalpies by 0.08 eV per atom and volumes by 1.9% on average."}, "notes": ["A learned potential took the relaxation's first steps, and DFT finished it. No distortion of lower symmetry was looked for, except any that an order of spins or orbitals brings, so the crystal may be unstable against one.", "The values with spin–orbit coupling rest on a further run, with no atom moved. All the others leave it out. In our tests on six compounds, our DFT code and VASP differed by 0.01 eV per atom on average in the coupling's effect on the formation energy.", "The hull is built from a list of measured and predicted phases of these elements, in the same method. Most of those were relaxed by a learned potential and then loosely by DFT, which in a few left the potential's cell as it was.", "Without spin–orbit coupling, which lowers free atoms of Tl, Pb, Bi and Po, the cohesive energy is too high.", "The density takes Po's mass number as 209.", "Nearly all the compounds of Po from which the hull is built are copies of like elements' compounds, so a missing competing phase is likelier than usual.", "Polonium has no stable isotope, so this crystal is radioactive."], "caution": "Some of these results are doubtful; see the notes after them.", "values": {"formation_energy_eV_per_atom": -0.291, "energy_above_hull_meV_per_atom": 0, "cohesive_energy_eV_per_atom": 2.84, "band_gap_eV": 0.0, "states_at_fermi_level_per_eV_per_atom": 0.002, "unenhanced_sommerfeld_coefficient_mJ_per_K2_per_mol_of_atoms": 0.006, "density_g_per_cm3": 7.05, "volume_Å3_per_atom": 38.14, "magnetic_order": "none", "formation_energy_with_spin_orbit_eV_per_atom": -0.219, "band_gap_with_spin_orbit_eV": 0.0, "states_at_fermi_level_with_spin_orbit_per_eV_per_atom": 0.018, "dimensions_of_bonding": 2, "is_polar": false, "nearest_neighbours_Å": {"In–In": 2.78, "In–Po": 2.93}, "neighbours": {"In": "1 In at 2.78 Å and 3 Po at 2.93 Å", "Po": "3 In at 2.93 Å"}, "lowest_mixture_of_other_formulas": [{"formula": "In4Po3", "space_group": "Pnnm", "share_of_atoms": 0.553, "formation_energy_eV_per_atom": -0.244, "structure_is_by_analogy": true}, {"formula": "In7Po10", "space_group": "R32", "share_of_atoms": 0.447, "formation_energy_eV_per_atom": -0.267, "structure_is_by_analogy": true}], "energy_above_that_mixture_meV_per_atom": -36}, "structure": {"cell": {"a": 4.42, "c": 18.029}, "sites": [["In", "4f", "1/3", "2/3", 0.1729], ["Po", "4f", "1/3", "2/3", 0.5925]], "relaxed_in": "r²SCAN+rVV10", "before_relaxation": {"source": "a guess, made by putting other elements into another crystal's structure, with its cell estimated from like compounds, by learned potentials and a fit to DFT's volumes", "space_group": "P6_3/mmc", "cell": {"a": 4.453, "c": 18.553}, "sites": [["In", "4f", "1/3", "2/3", 0.1743], ["Po", "4f", "1/3", "2/3", 0.5978]]}}, "notes_on_the_results": {"notes": ["The states at the Fermi level are averaged over about 0.1 eV. The mesh of k-points doesn't resolve so few, so they and the Sommerfeld coefficient are only rough.", "The strongest bonds, judged by their lengths, form layers, and the shortest contact between those is Po–Po at 4.20 Å.", "The formation energy is relative to fcc In and simple cubic Po.", "Another structure of this formula, one built by analogy with a form of InSe, in space group R3m, lies 1 meV per atom below the crystal, which counts as a tie, and has nearly the same volume.", "The relaxed crystal is itself among the listed phases, one built by analogy with a form of InSe.", "No moments survive from a start with parallel spins.", "Any gap is under 0.05 eV, as the valence and conduction bands touch or nearly do.", "With spin–orbit coupling it has no gap, as the valence and conduction bands touch. Without it there is none, as they touch.", "Its bands, in r²SCAN+rVV10, touch or overlap only slightly, and that functional can close a real gap."]}, "run_times": {"relaxation_and_ground_state": ["The learned potential PET-MAD, first guess at the structure, which DFT may not use (8 atoms): 8 s on 4 vCPUs (AMD EPYC).", "Our DFT code, r²SCAN+rVV10 single point, 3 runs (8 atoms): from 16 s (128 k-points, light settings) to 60 s (50 k-points, spin-polarised) on 4 vCPUs (Intel Xeon), summing to 2.0 min.", "Our DFT code, r²SCAN+rVV10 relaxation (8 atoms, 98 k-points, 18 steps): 7.8 min on 4 vCPUs (Intel Xeon).", "Our DFT code, r²SCAN+rVV10 relaxation, 2 runs (8 atoms): 61 s (363 k-points, 6 steps) and 95 s (243 k-points, 10 steps) on 16 vCPUs (Intel Xeon).", "Our DFT code, r²SCAN+rVV10 single point with band energies, 2 runs (8 atoms, 243 k-points): 21 s (bands at 90 k-points) and 33 s (bands at 245 k-points) on 16 vCPUs (Intel Xeon).", "Our DFT code, r²SCAN+rVV10 single point with band energies, 2 runs (8 atoms, 243 k-points): 35 s (bands at 13 k-points) and 38 s (bands at 14 k-points) on 4 vCPUs (Intel Xeon).", "Our DFT code, r²SCAN+rVV10 single point with density of states (8 atoms, 98 k-points, 784-point k-mesh for the density of states): 19 s on 16 vCPUs (Intel Xeon).", "Our DFT code, r²SCAN+rVV10+SOC single point with density of states (8 atoms, 98 k-points, 784-point k-mesh for the density of states): 2.0 min on 16 vCPUs (Intel Xeon).", "Our DFT code, r²SCAN+rVV10+SOC single point with band energies, 2 runs (8 atoms, 98 k-points): 63 s (bands at 10 k-points) and 3.6 min (with a search for the band edges over many further k-points) on 16 vCPUs (Intel Xeon).", "Together these used 3.5 vCPU-hours."]}}